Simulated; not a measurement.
{"series": "Ions by the loss of hmds from Ge(hmds)X, in the gas", "what_changes": "the ligand X", "about": "These values are gathered from the members' own records, and the series may have further members that aren't given here. A pair of members is compared in the methods that have both. The methods disagree on it if two put it in opposite orders, each by more than any stated margin, and it's otherwise too close to tell if one is within that margin. Signs are counted likewise. A percentage is null where the mean size is within the margin. Agreement between methods doesn't show that they're right.", "quantities": [{"quantity": "the threshold at 0 K of dissociative attachment, with the electron on what is lost, in eV", "methods_and_checks": ["A threshold is the least energy that an electron has to bring for the parts at rest, with no barrier or resonance calculated, and a negative one means that the step gives out energy. Single points in PySCF, in a triple-zeta basis with diffuse functions (quadruple zeta for CCSD(T)), on ωB97X-D3(BJ) structures, with a shared spin–orbit shift and, unless the value is vertical, zero-point energy. A member may never have been made. Each ion has the lowest form that any start reached. Other isomers weren't searched for, and may lie lower. Thresholds of attachment aren't checked against measurements."], "members": [{"member": "e⁻ + GeF(hmds) → GeF + hmds⁻ (X = F)", "ωB97M-V": 1.43, "PBE0-D3(BJ)": 1.51, "r²SCAN-D4": 1.44, "B2GP-PLYP-D3(BJ)": 1.59}, {"member": "e⁻ + Ge(hmds)2 → Ge(hmds) + hmds⁻ (X = hmds, bis(trimethylsilyl)amido)", "ωB97M-V": 1.0, "PBE0-D3(BJ)": 1.04, "r²SCAN-D4": 0.87, "B2GP-PLYP-D3(BJ)": 1.09}, {"member": "e⁻ + Ge(hmds)(OH) → Ge(OH) + hmds⁻ (X = OH, hydroxo)", "ωB97M-V": 1.3, "PBE0-D3(BJ)": 1.37, "r²SCAN-D4": 1.28, "B2GP-PLYP-D3(BJ)": 1.45}], "agreement": {"margin": 0.05, "all methods": {"on_each_member's_sign": {"agree": 3, "disagree": 0}, "on_each_pair's_order": {"agree": 3, "disagree": 0}}, "PBE0-D3(BJ) against ωB97M-V": {"on_each_member's_sign": {"agree": 3, "disagree": 0}, "on_each_pair's_order": {"agree": 3, "disagree": 0}, "mean_difference": 0.0633, "mean_absolute_difference_as_percent_of_the_mean_size": 5.1, "mean_absolute_difference_in_changes_between_members_as_percent_of_their_mean_size": 9.3}, "r²SCAN-D4 against ωB97M-V": {"on_each_member's_sign": {"agree": 3, "disagree": 0}, "on_each_pair's_order": {"agree": 3, "disagree": 0}, "mean_difference": -0.0467, "mean_absolute_difference_as_percent_of_the_mean_size": 4.3, "mean_absolute_difference_in_changes_between_members_as_percent_of_their_mean_size": 32.6}, "B2GP-PLYP-D3(BJ) against ωB97M-V": {"on_each_member's_sign": {"agree": 3, "disagree": 0}, "on_each_pair's_order": {"agree": 3, "disagree": 0}, "mean_difference": 0.133, "mean_absolute_difference_as_percent_of_the_mean_size": 10.7, "mean_absolute_difference_in_changes_between_members_as_percent_of_their_mean_size": 16.3}}}, {"quantity": "the threshold at 0 K of dissociative ionisation, in eV", "methods_and_checks": ["A threshold is the least energy that an electron has to bring for the parts at rest, with no barrier or resonance calculated, and a negative one means that the step gives out energy. Single points in PySCF, in a triple-zeta basis with diffuse functions (quadruple zeta for CCSD(T)), on ωB97X-D3(BJ) structures, with a shared spin–orbit shift and, unless the value is vertical, zero-point energy. A member may never have been made. Each ion has the lowest form that any start reached. Other isomers weren't searched for, and may lie lower. The check that follows covers only the members that are marked as within it. On 16 measured thresholds of dissociative ionisation (of halomethanes, three hydrides and three carbonyls), ωB97M-V is off by a mean of 0.25 eV (2.1%), which passes the limit of 3% that was set beforehand, as do its trends."], "members": [{"member": "e⁻ + GeF(hmds) → GeF⁺ + hmds + 2 e⁻ (X = F)", "ωB97M-V": 11.46, "PBE0-D3(BJ)": 11.51, "r²SCAN-D4": 11.52, "B2GP-PLYP-D3(BJ)": 11.68}, {"member": "e⁻ + Ge(hmds)2 → Ge(hmds)⁺ + hmds + 2 e⁻ (X = hmds, bis(trimethylsilyl)amido)", "ωB97M-V": 9.23, "PBE0-D3(BJ)": 9.13, "r²SCAN-D4": 9.04, "B2GP-PLYP-D3(BJ)": 9.35}, {"member": "e⁻ + Ge(hmds)(OH) → Ge(OH)⁺ + hmds + 2 e⁻ (X = OH, hydroxo)", "ωB97M-V": 10.68, "PBE0-D3(BJ)": 10.72, "r²SCAN-D4": 10.7, "B2GP-PLYP-D3(BJ)": 10.9}], "agreement": {"margin": 0.05, "all methods": {"on_each_member's_sign": {"agree": 3, "disagree": 0}, "on_each_pair's_order": {"agree": 3, "disagree": 0}}, "PBE0-D3(BJ) against ωB97M-V": {"on_each_member's_sign": {"agree": 3, "disagree": 0}, "on_each_pair's_order": {"agree": 3, "disagree": 0}, "mean_difference": -0.00333, "mean_absolute_difference_as_percent_of_the_mean_size": 0.6, "mean_absolute_difference_in_changes_between_members_as_percent_of_their_mean_size": 6.7}, "r²SCAN-D4 against ωB97M-V": {"on_each_member's_sign": {"agree": 3, "disagree": 0}, "on_each_pair's_order": {"agree": 3, "disagree": 0}, "mean_difference": -0.0367, "mean_absolute_difference_as_percent_of_the_mean_size": 0.9, "mean_absolute_difference_in_changes_between_members_as_percent_of_their_mean_size": 11.2}, "B2GP-PLYP-D3(BJ) against ωB97M-V": {"on_each_member's_sign": {"agree": 3, "disagree": 0}, "on_each_pair's_order": {"agree": 3, "disagree": 0}, "mean_difference": 0.187, "mean_absolute_difference_as_percent_of_the_mean_size": 1.8, "mean_absolute_difference_in_changes_between_members_as_percent_of_their_mean_size": 4.5}}}, {"quantity": "the threshold at 0 K of dissociative attachment, with the electron on what remains, in eV", "methods_and_checks": ["A threshold is the least energy that an electron has to bring for the parts at rest, with no barrier or resonance calculated, and a negative one means that the step gives out energy. Single points in PySCF, in a triple-zeta basis with diffuse functions (quadruple zeta for CCSD(T)), on ωB97X-D3(BJ) structures, with a shared spin–orbit shift and, unless the value is vertical, zero-point energy. A member may never have been made. Each ion has the lowest form that any start reached. Other isomers weren't searched for, and may lie lower. Thresholds of attachment aren't checked against measurements."], "members": [{"member": "e⁻ + GeF(hmds) → GeF⁻ + hmds (X = F)", "ωB97M-V": 3.13, "PBE0-D3(BJ)": 2.9, "r²SCAN-D4": 2.76, "B2GP-PLYP-D3(BJ)": 3.29}, {"member": "e⁻ + Ge(hmds)2 → Ge(hmds)⁻ + hmds (X = hmds, bis(trimethylsilyl)amido)", "ωB97M-V": 2.82, "PBE0-D3(BJ)": 2.61, "r²SCAN-D4": 2.36, "B2GP-PLYP-D3(BJ)": 2.94}, {"member": "e⁻ + Ge(hmds)(OH) → Ge(OH)⁻ + hmds (X = OH, hydroxo)", "ωB97M-V": 3.38, "PBE0-D3(BJ)": 3.14, "r²SCAN-D4": 2.98, "B2GP-PLYP-D3(BJ)": 3.53}], "agreement": {"margin": 0.05, "all methods": {"on_each_member's_sign": {"agree": 3, "disagree": 0}, "on_each_pair's_order": {"agree": 3, "disagree": 0}}, "PBE0-D3(BJ) against ωB97M-V": {"on_each_member's_sign": {"agree": 3, "disagree": 0}, "on_each_pair's_order": {"agree": 3, "disagree": 0}, "mean_difference": -0.227, "mean_absolute_difference_as_percent_of_the_mean_size": 7.3, "mean_absolute_difference_in_changes_between_members_as_percent_of_their_mean_size": 5.4}, "r²SCAN-D4 against ωB97M-V": {"on_each_member's_sign": {"agree": 3, "disagree": 0}, "on_each_pair's_order": {"agree": 3, "disagree": 0}, "mean_difference": -0.41, "mean_absolute_difference_as_percent_of_the_mean_size": 13.2, "mean_absolute_difference_in_changes_between_members_as_percent_of_their_mean_size": 16.1}, "B2GP-PLYP-D3(BJ) against ωB97M-V": {"on_each_member's_sign": {"agree": 3, "disagree": 0}, "on_each_pair's_order": {"agree": 3, "disagree": 0}, "mean_difference": 0.143, "mean_absolute_difference_as_percent_of_the_mean_size": 4.6, "mean_absolute_difference_in_changes_between_members_as_percent_of_their_mean_size": 7.1}}}]}